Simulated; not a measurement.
{"formula": "CaLa2Te3", "space_group": "P-3m1", "property": "relaxed structure and formation energy", "method": {"name": "r²SCAN+rVV10", "program": "dft", "known_error": "On compounds with a large volume per atom in our tests, it missed measured formation enthalpies by 0.06 eV per atom and volumes by 1.7% on average. Its competing phases and elements may have used one too. Put on one zero, their energies agreed within 0.13 meV per atom in nine of ten, but about one magnetic run in fifty ended in another state."}, "notes": ["A learned potential took the relaxation's first steps, and DFT finished it. No distortion of lower symmetry was looked for, except any that an order of spins or orbitals brings, so the crystal may be unstable against one.", "The values with spin–orbit coupling rest on a further run, with no atom moved. All the others leave it out.", "The hull is built from a list of measured and predicted phases of these elements, in the same method. Most of those were relaxed by a learned potential and then loosely by DFT, which in a few left the potential's cell as it was.", "The states at the Fermi level are averaged over about 0.1 eV.", "A label such as Te1 counts that element's sites, in the structure's order.", "The formation energy is relative to fcc Ca, double hcp La and trigonal Te.", "Our list of phases has no other structure of this formula, so none was compared."], "structure": {"cell": {"a": 4.535, "c": 11.176}, "sites": [["Ca", "1a", 0, 0, 0], ["La", "2d", "1/3", "2/3", 0.3387], ["Te", "1b", 0, 0, 0.5], ["Te", "2d", "1/3", "2/3", 0.8403]], "relaxed_in": "r²SCAN+rVV10", "before_relaxation": {"source": "a calculated one from the Open Quantum Materials Database", "space_group": "P-3m1", "cell": {"a": 4.544, "c": 11.235}, "sites": [["Ca", "1a", 0, 0, 0], ["La", "2d", "1/3", "2/3", 0.3386], ["Te", "1b", 0, 0, 0.5], ["Te", "2d", "1/3", "2/3", 0.8395]]}}, "values": {"formation_energy_eV_per_atom": -1.855, "energy_above_hull_meV_per_atom": 16, "cohesive_energy_eV_per_atom": 4.89, "band_gap_eV": 0.0, "states_at_fermi_level_per_eV_per_atom": 0.47, "unenhanced_sommerfeld_coefficient_mJ_per_K2_per_mol_of_atoms": 1.1, "density_g_per_cm3": 5.85, "volume_Å3_per_atom": 33.17, "magnetic_order": "none", "formation_energy_with_spin_orbit_eV_per_atom": -1.848, "band_gap_with_spin_orbit_eV": 0.0, "states_at_fermi_level_with_spin_orbit_per_eV_per_atom": 0.46, "dimensions_of_bonding": 3, "is_polar": false, "nearest_neighbours_Å": {"Ca–Te": 3.17, "La–Te": 3.18}, "neighbours": {"Ca": "6 Te at 3.17 Å [CaTe₆ octahedron]", "La": "6 Te (3 at 3.18 and 3 at 3.30 Å) [LaTe₆ octahedron]", "Te1": "6 La at 3.18 Å", "Te2": "3 Ca at 3.17 Å and 3 La at 3.30 Å"}, "lowest_mixture_of_other_formulas": [{"formula": "LaTe", "space_group": "Fm-3m", "share_of_atoms": 0.667, "formation_energy_eV_per_atom": -1.842, "structure_is_from": "the Materials Project"}, {"formula": "CaTe", "space_group": "Fm-3m", "share_of_atoms": 0.333, "formation_energy_eV_per_atom": -1.927, "structure_is_from": "the Materials Project"}], "energy_above_that_mixture_meV_per_atom": 16}, "notes_on_the_results": {"notes": ["Through its 6 Te, Ca shares edges with 6 Ca and 6 La, and corners with 6 La. Through its 6 Te, La shares edges with 3 Ca and 9 La, and corners with 3 Ca and 3 La (La–Te–La 180°).", "The relaxed crystal is itself among the listed phases, one from OQMD.", "No lower state came from starting with parallel or opposed spins."]}, "run_times": {"relaxation_and_ground_state": ["The learned potential PET-MAD, first guess at the structure, which DFT may not use (6 atoms): 12 s on 4 vCPUs (Intel Xeon).", "r²SCAN+rVV10 single point, 12 runs: from 10 s (6 atoms, 50 k-points, spin-polarised) to 32 s (12 atoms, 128 k-points, spin-polarised, light settings) on 4 vCPUs, summing to 3.6 min.", "r²SCAN+rVV10 relaxation (6 atoms, 243 k-points, 5 steps): 13 s on 4 vCPUs (Intel Xeon 6975P-C).", "r²SCAN+rVV10 single point with band energies (6 atoms, 243 k-points, bands at 139 k-points): 37 s on 4 vCPUs (Intel Xeon Platinum 8124M).", "r²SCAN+rVV10 single point with density of states (6 atoms, 144 k-points, 1,152-point k-mesh for the density of states): 10 s on 4 vCPUs (AMD EPYC 9R45).", "r²SCAN+rVV10+SOC single point with density of states (6 atoms, 144 k-points, 1,152-point k-mesh for the density of states): 23 s on 16 vCPUs (AMD EPYC).", "Together these used 25 vCPU-minutes."]}}